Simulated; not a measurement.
{"formula": "Sc6SnGe2Te3", "space_group": "C2/m", "property": "electric field gradients and quadrupole couplings", "method": {"name": "r²SCAN", "program": "dft", "known_error": "In our tests on 74 crystals, 83 quadrupole couplings of various elements lay typically 10% from the measured ones, and within 25% four times in five, though small ones can be far off."}, "notes": ["The gradients are for atoms at rest. Vzz is the tensor's principal value of largest size. A coupling is the size of eQVzz/h, for the isotope's tabulated quadrupole moment Q (Stone, IAEA, INDC(NDS)-0833, 2021). A site's number counts its element's sites in the structure's order.", "Spin–orbit coupling is left out, which can move the gradients at and beside Sn and Te. In our tests it moved some heavy elements' by next to nothing, and Bi's in Bi₂Se₃ by over half."], "caution": "Some of these results are doubtful; see the notes after them.", "structure": {"cell": {"a": 17.906, "b": 4.05, "c": 8.257, "beta": 104.11}, "sites": [["Sc", "4i", 0.1664, 0, 0.1099], ["Sc", "4i", 0.1753, 0, 0.5658], ["Sc", "4i", 0.49, 0, 0.7507], ["Sn", "2a", 0, 0, 0], ["Ge", "4i", 0.3322, 0, 0.6637], ["Te", "2c", 0, 0, 0.5], ["Te", "4i", 0.3353, 0, 0.167]], "relaxed_in": "r²SCAN", "starting_structure": "a calculated one from the Alexandria database"}, "values": {"sites": {"Sc1": {"Vzz_1e21_V_per_m2": 0.36, "asymmetry": 0.91, "Vzz_axis": "at 48° to its shortest bond (to Ge)", "isotope": "45Sc", "quadrupole_coupling_size_MHz": 1.9, "highest_NQR_line_MHz": 0.371}, "Sc2": {"Vzz_1e21_V_per_m2": 0.32, "asymmetry": 0.3, "Vzz_axis": "at 56° to its shortest bond (to Ge)", "isotope": "45Sc", "quadrupole_coupling_size_MHz": 1.72, "highest_NQR_line_MHz": 0.366}, "Sc3": {"Vzz_1e21_V_per_m2": 0.36, "asymmetry": 0.23, "Vzz_axis": "along its bonds to Ge and Te", "isotope": "45Sc", "quadrupole_coupling_size_MHz": 1.94, "highest_NQR_line_MHz": 0.413}, "Sn": {"Vzz_1e21_V_per_m2": 3.42, "asymmetry": 0.77}, "Ge": {"Vzz_1e21_V_per_m2": 0.37, "asymmetry": 0.43, "isotope": "73Ge", "quadrupole_coupling_size_MHz": 1.76, "highest_NQR_line_MHz": 0.289}, "Te1": {"Vzz_1e21_V_per_m2": 2.66, "asymmetry": 0.68}, "Te2": {"Vzz_1e21_V_per_m2": 2.13, "asymmetry": 0.07}}}, "ground_state": {"method": "r²SCAN", "program": "dft", "energy_above_hull_meV_per_atom": 33, "magnetic_order": "none"}, "notes_on_the_results": {"notes": ["At Sn, Ge, Te1 and Te2, a coarser mesh of k-points may change the gradient by up to a quarter, or by 0.04 × 10²¹ V/m² where it is small.", "Where the asymmetry is near 1, Vzz's sign and axis say little."]}, "run_times": {"this_property": ["r²SCAN single point with electric field gradients, 2 runs (12 atoms): 12 s (288 k-points) and 28 s (756 k-points) on 16 vCPUs (AMD EPYC)."]}}